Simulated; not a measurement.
{"material": "Fm-3m ZrB₁₂(100) on Pm-3m LaSn₃(100)", "family": "joints between two conductors", "design": {"substrate": "LaSn3", "film": "ZrB12", "fit": 1}, "method": "One abrupt interface between two stoichiometric slabs in vacuum, at 0 K, with the film strained to the substrate. Indices are on the axes of each space group's standard setting. Each crystal was relaxed beforehand in r²SCAN+rVV10 in VASP. The learned potential PET-MAD ranked its faces and endings, and with D3 chose the arrangement, and but for magnetic metals and some other magnets set the film's thinning and inner displacements and each slab's far face, which DFT holds as they are. r²SCAN+rVV10 in our DFT code (PAW, 480 eV, dipole correction) relaxed up to 6 Å on each side of the interface, and the same atoms of each slab alone, for up to three pairs of endings. The values are those of the pair with the highest work of separation less the cost of its two cuts, which is the potential's less what the bare slabs gain in DFT.", "check_against_measurements": {"summary": "The works were compared with published values for 30 pairs. The 6 pairs of solid elements, whose values rest on estimated surface energies, were 0.27 J/m² off (root mean square), but the 24 of a metal on a carbide, nitride or boride, mostly measured as liquid drops and then raised by 28% (the median by which the solid metals' calculated surface energies exceed their liquids' measured surface tensions), were 1.3 J/m² too high on average, and their differences hardly beat predicting none (1.15 against 1.26 J/m²). The work functions of 41 faces, nearly all of elements, were 0.31 eV off, and 0.11 eV too low on average. Works between other compounds, and the distance, are unchecked. About a fifth of the library was added after this comparison: most of its magnets, ordered alloys and semimetals, every crystal of over 24 atoms, and those with Pr, Nd or a noble gas.", "properties": {"work of separation": {"bar": "missed, with an error in a change of 1.18 J/m², against a bar of 0.45 and 1.44 for predicting no change", "least_change_taken_as_resolved": "1.45 J/m²"}, "contact potential": {"bar": "missed, with an error in a change of 0.41 eV, against a bar of 0.30 and 0.82 for predicting no change", "least_change_taken_as_resolved": "0.45 eV"}}}, "warnings": ["Nothing tests how far the two crystals would react in time, or whether this interface could be grown. Other faces, endings or oxygen contents can give very different values."], "caution": "Some of these results are doubtful; see the notes after them.", "substrate": {"formula": "LaSn3", "space_group": "Pm-3m", "lattice_lengths_A": [4.781, 4.781, 4.781], "face": "(100)", "cells_in_the_ending": 1, "outer_planes_before_relaxing": "LaSn, Sn₂ at 2.4 Å", "on_the_relaxed_bare_face": "each element's outermost atom lies at a depth of 0.0 Å for Sn and 0.2 Å for La", "bare_work_function_eV": 3.37}, "film": {"formula": "ZrB12", "space_group": "Fm-3m", "lattice_lengths_A": [7.388, 7.388, 7.388], "face": "(100)", "cells_in_the_ending": 1, "outer_planes_before_relaxing": "B₄, B₄ at 1.2 Å, ZrB₄ at 2.4 Å", "on_the_relaxed_bare_face": "each element's outermost atom lies at a depth of 0.0 Å for B and 2.5 Å for Zr", "note": "The lattice lengths are the unstrained crystal's, and the bare levels the strained film's.", "bare_work_function_eV": 5.03}, "fit": "4 cells of ZrB₁₂(100) on 5 of LaSn₃(100), with [01-1] along [012], in 114.3 Å² and 216 atoms; the film is strained by +2.3% and +2.3% in the plane and −0.9% along its normal", "values": {"work_of_separation_J_per_m2": 2.08, "shortest_distance_across_A": 2.34, "contact_potential_eV": 1.66}, "standard_errors": {}, "definitions": {"work_of_separation_J_per_m2": "The energy to part the interface into two relaxed slabs, with the film still strained.", "shortest_distance_across_A": "The shortest distance between an atom of the substrate and one of the film.", "contact_potential_eV": "The film's work function less the substrate's, on the bare faces that join."}, "search": ["the learned potential PET-MAD, with D3's dispersion, relaxed 32 placings of 4 pairs of endings, and has a work of separation of 2.23 J/m² for this one", "LaSn₃ ends, before relaxing and in one cell of its face, in LaSn, Sn₂ at 2.4 Å", "ZrB₁₂ ends, before relaxing and in one cell of its face, in B₄, B₄ at 1.2 Å, ZrB₄ at 2.4 Å"], "other_endings": ["in the same DFT with LaSn₃ ending in Sn₂, LaSn at 2.4 Å and ZrB₁₂ ending in ZrB₄, B₄ at 1.3 Å, B₄ at 2.4 Å, which ranks 0.46 J/m² behind: contact potential −0.60 eV and work of separation 1.55 J/m², with a bare work function of 4.53 eV for LaSn₃, a bare work function of 3.93 eV for ZrB₁₂ and B–Sn nearest across (its joined cell's furthest atom, of Sn, moved 0.44 Å)", "in the same DFT with ZrB₁₂ ending in ZrB₄, B₄ at 1.3 Å, B₄ at 2.4 Å, which ranks 0.48 J/m² behind: contact potential +0.55 eV and work of separation 1.51 J/m², with a bare work function of 3.93 eV for ZrB₁₂ and B–Sn nearest across (its joined cell's furthest atom, of Sn, moved 0.76 Å)"], "bonding": "shortest distance across 2.34 Å (B–Sn, the film's atom first); contacts within 1.17 times their covalent radii and 0.7 Å of both atoms' shortest: B–Sn 5.2 per nm² at 2.34–2.54 Å, B–La 19.2 per nm² at 2.54–3.27 Å", "structure": {"cell_A": [[4.781, 9.562, 0.0], [-9.562, 4.781, 0.0], [0.0, 0.0, 38.4]], "symbols": "Sn Sn La Sn Sn Sn La Sn Sn Sn La Sn Sn Sn La Sn Sn Sn La Sn Sn Sn La Sn Sn Sn La Sn Sn Sn La Sn Sn Sn La Sn Sn Sn La Sn Sn Sn La Sn Sn Sn La Sn Sn Sn La Sn Sn Sn La Sn Sn Sn La Sn Zr B B B B B B B B B B B B Zr B B B B B B B B B B B B Zr B B B B B B B B B B B B Zr B B B B B B B B B B B B Zr B B B B B B B B B B B B Zr B B B B B B B B B B B B Zr B B B B B B B B B B B B Zr B B B B B B B B B B B B Zr B B B B B B B B B B B B Zr B B B B B B B B B B B B Zr B B B B B B B B B B B B Zr B B B B B B B B B B B B", "substrate_atoms": 60, "positions_from_the_learned_potential_A": [[-4.79, 7.18, 7.39], [-2.39, 4.75, 7.39], [-4.78, 4.78, 10.01], [-2.39, 7.17, 9.51], [-4.78, 7.17, 12.26], [-2.39, 4.78, 12.26], [-4.78, 4.78, 14.65], [-2.39, 7.17, 14.65], [-4.77, 7.17, 16.85], [-2.31, 4.94, 16.99], [-4.81, 4.89, 19.14], [-2.09, 7.57, 19.77], [-4.79, 11.96, 7.39], [-2.39, 9.54, 7.39], [-4.78, 9.56, 10.01], [-2.39, 11.95, 9.51], [-4.78, 11.95, 12.26], [-2.39, 9.56, 12.26], [-4.78, 9.56, 14.65], [-2.39, 11.95, 14.65], [-4.64, 11.99, 17.09], [-2.24, 9.45, 17.13], [-4.81, 9.41, 19.17], [-2.38, 11.91, 19.64], [-0.01, 2.4, 7.39], [-7.17, 4.75, 7.39], [4.78, 9.56, 10.01], [-7.17, 7.17, 9.51], [-0.0, 2.39, 12.26], [-7.17, 4.78, 12.26], [0.0, 0.0, 14.65], [-7.17, 7.17, 14.65], [-0.04, 2.36, 17.11], [-7.34, 4.9, 17.1], [4.51, 9.4, 19.79], [-7.4, 6.85, 19.77], [-0.01, 7.18, 7.39], [-7.17, 9.54, 7.39], [-0.0, 4.78, 10.01], [2.39, 7.17, 9.51], [0.0, 7.17, 12.26], [2.39, 4.78, 12.26], [-0.0, 4.78, 14.65], [2.39, 7.17, 14.65], [0.05, 7.21, 17.1], [2.29, 4.6, 17.0], [-0.01, 4.82, 19.58], [2.43, 7.01, 19.01], [-4.79, 2.4, 7.39], [2.39, 9.54, 7.39], [-0.0, 9.56, 10.01], [-2.39, 2.39, 9.51], [-4.78, 2.39, 12.26], [2.39, 9.56, 12.26], [-0.0, 9.56, 14.65], [-2.39, 2.39, 14.65], [-0.12, 11.89, 17.08], [2.4, 9.57, 17.01], [0.4, 9.73, 19.81], [-2.38, 2.58, 19.04], [-5.9, 4.77, 30.76], [-1.59, 11.59, 31.01], [-3.03, 12.31, 31.0], [-7.94, 6.7, 31.01], [-8.66, 5.26, 31.01], [-3.47, 13.56, 29.92], [-3.55, 5.56, 29.91], [-6.68, 7.12, 29.92], [-0.34, 11.99, 29.91], [-7.12, 4.37, 28.65], [-4.68, 5.18, 28.65], [-6.31, 5.99, 28.65], [-5.5, 3.56, 28.65], [-4.71, 13.15, 27.5], [-7.53, 5.59, 27.42], [-4.27, 3.96, 27.42], [-1.94, 12.71, 27.42], [-5.09, 6.41, 27.42], [-4.69, 5.18, 26.17], [-7.11, 4.37, 26.17], [-5.5, 3.56, 26.17], [-6.31, 5.99, 26.17], [-3.54, 5.54, 24.96], [-3.49, 13.54, 25.01], [-0.32, 11.97, 24.93], [-6.7, 7.17, 24.98], [-5.87, 4.87, 23.96], [-1.58, 11.5, 23.71], [-3.05, 12.42, 23.71], [-7.94, 6.74, 23.75], [-8.6, 5.15, 23.74], [-3.81, 13.47, 22.3], [-3.22, 5.65, 22.34], [-6.66, 6.98, 22.6], [-0.38, 12.13, 22.61], [-7.29, 4.27, 21.22], [-4.63, 5.2, 21.65], [-6.21, 5.62, 21.56], [-5.66, 3.92, 21.63], [-3.51, 9.55, 30.76], [-3.98, 6.81, 31.01], [-5.42, 7.53, 31.0], [-5.55, 11.48, 31.01], [-6.27, 10.04, 31.01], [-5.86, 8.78, 29.92], [-1.16, 10.34, 29.91], [-4.29, 11.9, 29.92], [-2.73, 7.21, 29.91], [-4.73, 9.15, 28.65], [-2.29, 9.97, 28.65], [-3.92, 10.78, 28.65], [-3.11, 8.34, 28.65], [-7.1, 8.37, 27.5], [-5.14, 10.37, 27.42], [-1.88, 8.75, 27.42], [-4.33, 7.93, 27.42], [-2.7, 11.19, 27.42], [-2.3, 9.96, 26.17], [-4.72, 9.15, 26.17], [-3.11, 8.35, 26.17], [-3.92, 10.77, 26.17], [-1.15, 10.36, 25.0], [-5.87, 8.79, 24.95], [-2.71, 7.15, 24.99], [-4.31, 11.91, 24.91], [-3.53, 9.44, 23.96], [-3.95, 6.76, 23.74], [-5.46, 7.57, 23.74], [-5.65, 11.61, 23.71], [-6.35, 10.03, 23.72], [-6.2, 8.69, 22.35], [-0.82, 10.43, 22.31], [-4.26, 11.76, 22.64], [-2.76, 7.35, 22.6], [-4.79, 9.15, 21.67], [-2.12, 10.04, 21.22], [-3.75, 10.42, 21.61], [-3.22, 8.71, 21.56], [-1.12, 2.38, 30.76], [3.19, 9.2, 31.01], [1.75, 9.92, 31.0], [-3.16, 4.31, 31.01], [-3.88, 2.87, 31.01], [1.32, 11.17, 29.92], [1.23, 3.17, 29.91], [-1.9, 4.73, 29.92], [4.44, 9.6, 29.91], [-2.34, 1.98, 28.65], [0.1, 2.79, 28.65], [-1.53, 3.6, 28.65], [-0.72, 1.17, 28.65], [0.08, 10.76, 27.5], [-2.75, 3.2, 27.42], [0.51, 1.57, 27.42], [2.84, 10.32, 27.42], [-0.31, 4.02, 27.42], [0.09, 2.79, 26.17], [-2.33, 1.98, 26.17], [-0.72, 1.17, 26.17], [-1.53, 3.6, 26.17], [1.23, 3.17, 24.97], [1.29, 11.15, 25.01], [4.46, 9.57, 24.96], [-1.91, 4.78, 25.0], [-1.11, 2.46, 23.98], [3.2, 9.08, 23.74], [1.74, 10.03, 23.74], [-3.07, 4.31, 23.71], [-3.79, 2.74, 23.71], [1.0, 11.03, 22.29], [1.51, 3.26, 22.32], [-1.8, 4.57, 22.47], [4.39, 9.76, 22.66], [-2.45, 1.81, 21.22], [0.29, 2.67, 21.25], [-1.35, 3.18, 21.45], [-0.86, 1.53, 21.69], [1.27, 7.16, 30.76], [0.8, 4.42, 31.01], [-0.64, 5.14, 31.0], [-0.77, 9.09, 31.01], [-1.49, 7.65, 31.01], [-1.08, 6.39, 29.92], [3.62, 7.95, 29.91], [0.49, 9.51, 29.92], [2.05, 4.82, 29.91], [0.05, 6.76, 28.65], [2.49, 7.57, 28.65], [0.86, 8.38, 28.65], [1.68, 5.95, 28.65], [-2.32, 5.98, 27.5], [-0.36, 7.98, 27.42], [2.9, 6.35, 27.42], [0.45, 5.54, 27.42], [2.08, 8.8, 27.42], [2.48, 7.57, 26.17], [0.06, 6.76, 26.17], [1.67, 5.95, 26.17], [0.86, 8.38, 26.17], [3.64, 7.97, 25.02], [-1.08, 6.38, 24.97], [2.05, 4.77, 25.01], [0.47, 9.54, 24.96], [1.24, 7.1, 23.98], [0.84, 4.39, 23.72], [-0.69, 5.16, 23.72], [-0.81, 9.18, 23.75], [-1.48, 7.6, 23.75], [-1.36, 6.29, 22.32], [3.93, 8.08, 22.28], [0.55, 9.36, 22.67], [1.95, 4.99, 22.47], [-0.14, 6.9, 21.28], [2.61, 7.74, 21.21], [1.01, 8.03, 21.69], [1.5, 6.37, 21.44]], "relaxed_positions_A": [[-4.79, 7.18, 7.39], [-2.39, 4.75, 7.39], [-4.78, 4.78, 10.01], [-2.39, 7.17, 9.51], [-4.78, 7.17, 12.26], [-2.39, 4.78, 12.26], [-4.78, 4.78, 14.65], [-2.39, 7.17, 14.65], [-4.75, 7.19, 16.95], [-2.34, 4.98, 17.05], [-4.85, 4.89, 19.23], [-2.24, 7.37, 19.75], [-4.79, 11.96, 7.39], [-2.39, 9.54, 7.39], [-4.78, 9.56, 10.01], [-2.39, 11.95, 9.51], [-4.78, 11.95, 12.26], [-2.39, 9.56, 12.26], [-4.78, 9.56, 14.65], [-2.39, 11.95, 14.65], [-4.64, 12.01, 17.13], [-2.25, 9.47, 17.2], [-4.8, 9.46, 19.27], [-2.37, 11.91, 19.93], [-0.01, 2.4, 7.39], [-7.17, 4.75, 7.39], [4.78, 9.56, 10.01], [-7.17, 7.17, 9.51], [0.0, 2.39, 12.26], [-7.17, 4.78, 12.26], [0.0, 0.0, 14.65], [-7.17, 7.17, 14.65], [-0.05, 2.35, 17.2], [-7.36, 4.9, 17.18], [4.63, 9.39, 19.91], [-7.35, 7.01, 19.81], [-0.01, 7.18, 7.39], [-7.17, 9.54, 7.39], [-0.0, 4.78, 10.01], [2.39, 7.17, 9.51], [0.0, 7.17, 12.26], [2.39, 4.78, 12.26], [0.0, 4.78, 14.65], [2.39, 7.17, 14.65], [0.02, 7.23, 17.16], [2.3, 4.59, 17.06], [-0.04, 4.83, 19.67], [2.45, 7.07, 19.12], [-4.79, 2.4, 7.39], [2.39, 9.54, 7.39], [-0.0, 9.56, 10.01], [-2.39, 2.39, 9.51], [-4.78, 2.39, 12.26], [2.39, 9.56, 12.26], [0.0, 9.56, 14.65], [-2.39, 2.39, 14.65], [-0.15, 11.88, 17.15], [2.39, 9.58, 17.08], [0.26, 9.69, 19.92], [-2.43, 2.54, 19.18], [-5.88, 4.76, 30.96], [-1.57, 11.57, 31.21], [-3.0, 12.29, 31.21], [-7.92, 6.68, 31.21], [-8.64, 5.25, 31.21], [-3.44, 13.54, 30.12], [-3.53, 5.55, 30.11], [-6.66, 7.1, 30.12], [-0.32, 11.98, 30.11], [-7.1, 4.36, 28.85], [-4.66, 5.17, 28.85], [-6.29, 5.98, 28.86], [-5.47, 3.54, 28.85], [-4.68, 13.14, 27.71], [-7.51, 5.58, 27.62], [-4.25, 3.95, 27.62], [-1.91, 12.7, 27.62], [-5.07, 6.39, 27.62], [-4.67, 5.17, 26.38], [-7.09, 4.36, 26.38], [-5.47, 3.55, 26.38], [-6.29, 5.97, 26.38], [-3.54, 5.52, 25.14], [-3.45, 13.54, 25.18], [-0.28, 11.95, 25.15], [-6.68, 7.17, 25.2], [-5.89, 4.82, 24.11], [-1.54, 11.51, 23.94], [-3.04, 12.36, 23.94], [-7.93, 6.74, 23.95], [-8.64, 5.18, 23.96], [-3.77, 13.46, 22.54], [-3.2, 5.64, 22.55], [-6.63, 6.96, 22.79], [-0.35, 12.13, 22.83], [-7.26, 4.26, 21.48], [-4.57, 5.18, 21.76], [-6.18, 5.6, 21.71], [-5.61, 3.9, 21.79], [-3.48, 9.54, 30.96], [-3.96, 6.79, 31.21], [-5.39, 7.51, 31.21], [-5.53, 11.46, 31.21], [-6.25, 10.03, 31.21], [-5.83, 8.76, 30.12], [-1.14, 10.33, 30.11], [-4.27, 11.89, 30.12], [-2.71, 7.19, 30.11], [-4.71, 9.14, 28.85], [-2.27, 9.95, 28.85], [-3.89, 10.76, 28.86], [-3.08, 8.32, 28.85], [-7.07, 8.36, 27.71], [-5.12, 10.36, 27.62], [-1.86, 8.73, 27.62], [-4.31, 7.92, 27.62], [-2.68, 11.17, 27.62], [-2.28, 9.95, 26.38], [-4.7, 9.14, 26.38], [-3.08, 8.33, 26.38], [-3.9, 10.76, 26.38], [-1.14, 10.33, 25.19], [-5.83, 8.78, 25.15], [-2.69, 7.14, 25.21], [-4.3, 11.92, 25.15], [-3.47, 9.5, 24.11], [-3.93, 6.75, 23.93], [-5.44, 7.56, 23.94], [-5.6, 11.56, 23.92], [-6.32, 10.0, 23.92], [-6.18, 8.67, 22.55], [-0.81, 10.42, 22.56], [-4.24, 11.74, 22.82], [-2.74, 7.35, 22.79], [-4.79, 9.14, 21.79], [-2.1, 10.06, 21.49], [-3.75, 10.42, 21.78], [-3.18, 8.71, 21.7], [-1.09, 2.37, 30.96], [3.21, 9.18, 31.21], [1.78, 9.9, 31.21], [-3.14, 4.29, 31.21], [-3.86, 2.85, 31.21], [1.34, 11.15, 30.12], [1.25, 3.16, 30.11], [-1.88, 4.71, 30.12], [4.47, 9.59, 30.11], [-2.32, 1.97, 28.85], [0.12, 2.78, 28.85], [-1.5, 3.59, 28.86], [-0.69, 1.15, 28.85], [0.1, 10.75, 27.71], [-2.73, 3.19, 27.62], [0.53, 1.56, 27.62], [2.87, 10.31, 27.62], [-0.29, 4.0, 27.62], [0.11, 2.78, 26.38], [-2.31, 1.97, 26.38], [-0.69, 1.16, 26.38], [-1.5, 3.58, 26.38], [1.25, 3.16, 25.18], [1.34, 11.15, 25.2], [4.48, 9.54, 25.2], [-1.89, 4.78, 25.22], [-1.04, 2.41, 24.13], [3.23, 9.11, 23.94], [1.75, 10.0, 23.95], [-3.04, 4.3, 23.92], [-3.76, 2.74, 23.92], [1.04, 11.03, 22.49], [1.53, 3.25, 22.53], [-1.78, 4.55, 22.67], [4.4, 9.74, 22.82], [-2.44, 1.79, 21.39], [0.32, 2.68, 21.43], [-1.31, 3.18, 21.62], [-0.82, 1.51, 21.82], [1.3, 7.15, 30.96], [0.82, 4.4, 31.21], [-0.61, 5.12, 31.21], [-0.74, 9.07, 31.21], [-1.47, 7.64, 31.21], [-1.05, 6.37, 30.12], [3.64, 7.94, 30.11], [0.51, 9.49, 30.12], [2.08, 4.8, 30.11], [0.07, 6.75, 28.85], [2.51, 7.56, 28.85], [0.89, 8.37, 28.86], [1.7, 5.93, 28.85], [-2.29, 5.97, 27.71], [-0.34, 7.97, 27.62], [2.92, 6.34, 27.62], [0.48, 5.53, 27.62], [2.1, 8.78, 27.62], [2.5, 7.56, 26.38], [0.08, 6.75, 26.38], [1.7, 5.94, 26.38], [0.89, 8.36, 26.38], [3.63, 7.94, 25.19], [-1.05, 6.37, 25.17], [2.08, 4.75, 25.22], [0.5, 9.55, 25.2], [1.22, 7.1, 24.13], [0.85, 4.37, 23.93], [-0.67, 5.15, 23.93], [-0.74, 9.13, 23.96], [-1.45, 7.57, 23.95], [-1.34, 6.27, 22.52], [3.94, 8.06, 22.48], [0.58, 9.35, 22.83], [1.98, 4.97, 22.69], [-0.11, 6.86, 21.51], [2.64, 7.71, 21.38], [1.02, 8.02, 21.82], [1.52, 6.34, 21.64]], "largest_force_eV_per_A": 0.096}, "notes_on_the_results": {"warnings": ["In the joined cell, through much of the slab of LaSn₃, some distances between neighbours have changed by about 0.3 Å beyond any strain, so it may no longer have the structure that is named."]}, "run_times": ["structure search with the learned potential PET-MAD and D3 (216 atoms): 723 s on 16 vCPUs (AMD EPYC).", "r²SCAN+rVV10 relaxation of a slab in our DFT code, 8 runs (60 to 216 atoms): 102 to 1,453 s each on 16 vCPUs (AMD EPYC, Intel Xeon).", "r²SCAN+rVV10 single point of a slab in our DFT code, 3 runs (216 atoms): 158 to 185 s each on 60 vCPUs (AMD EPYC, Intel Xeon).", "r²SCAN+rVV10 single point of a slab in our DFT code, 4 runs (60 to 156 atoms): 88 to 226 s each on 16 vCPUs (AMD EPYC, Intel Xeon)."]}